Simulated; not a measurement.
{"formula": "Sc5Co4Sn", "space_group": "P4/mmm", "property": "magnetic ground state among collinear orders", "method": {"name": "r²SCAN", "program": "dft", "known_error": "On metals of V to Ni other than oxides and halides in our tests, it told rightly whether a magnet has a net moment or is an antiferromagnet in 82 of 96, made strong magnets' net moments 14% too large on average, and gave moments to 13 of 22 that have no magnetic order. Its competing phases and elements may have used any of our builds. Put on one zero, their energies agreed within 0.13 meV per atom in nine of ten, but about one magnetic run in fifty ended in another state."}, "notes": ["The moments are spins alone, and a site's is that within a sphere whose radius is about 0.4 of its atom's shortest bond.", "A label such as Sc1 counts that element's sites, in the structure's order.", "The values with spin–orbit coupling rest on a further run, with no atom moved and the spins started along c. All the others leave it out.", "The polarisation is averaged over about 0.1 eV.", "Moments that are too large can reverse the polarisation's sign, as they do in iron.", "r²SCAN puts the magnetic metals Cr, Fe and Co too low in energy beside many of their compounds, so one that has been made can seem unstable, most of all where that element is among its competing phases.", "In our tests r²SCAN made most magnetic metals' net moments too large, a few by over half. A weak moment can be several times too large, and even a large one may not be real."], "caution": "Some of these results are doubtful; see the notes after them.", "structure": {"cell": {"a": 3.204, "c": 16.566}, "sites": [["Sc", "1a", 0, 0, 0], ["Sc", "2g", 0, 0, 0.1873], ["Sc", "2g", 0, 0, 0.3732], ["Co", "2h", 0.5, 0.5, 0.0945], ["Co", "2h", 0.5, 0.5, 0.2861], ["Sn", "1d", 0.5, 0.5, 0.5]], "relaxed_in": "r²SCAN", "starting_structure": "a calculated one from the Alexandria database"}, "values": {"magnetic_order": "ferromagnetic", "kind_of_order_is_decided_in_this_method": true, "net_moment_μB_per_formula_unit": 1.75, "magnetisation_T": 0.12, "site_moments_μB": {"Sc1": -0.43, "Sc2": -0.37, "Sc3": -0.21, "Co1": 1.24, "Co2": 1.36, "Sn": 0.05}, "spin_polarisation_at_fermi_level_percent": 27, "with_spin_orbit": {"sizes_of_spin_moments_μB": {"Sc": {"from": 0.21, "to": 0.43}, "Co": {"from": 1.23, "to": 1.36}}, "net_spin_moment_μB_per_formula_unit": 1.66}, "without_it_on_the_same_k_points": {"sizes_of_spin_moments_μB": {"Sc": {"from": 0.22, "to": 0.44}, "Co": {"from": 1.23, "to": 1.36}}, "net_spin_moment_μB_per_formula_unit": 1.67}, "list_of_orders": [{"order": "parallel spins", "energy_meV_per_magnetic_atom": 0}, {"order": "spins opposed in none of the Co1–Co1 pairs at 3.13 Å, none at 3.21 Å and all of the Co2–Co2 pairs at 7.05 Å", "energy_meV_per_magnetic_atom": 6.2}, {"order": "spins opposed in all of the Co1–Co1 pairs at 3.13 Å, none at 3.21 Å and none of the Co2–Co2 pairs at 7.05 Å", "energy_meV_per_magnetic_atom": 22}]}, "ground_state": {"method": "r²SCAN", "program": "dft", "energy_above_hull_meV_per_atom": 50}, "notes_on_the_results": {"notes": ["By their coarse meshes of k-points, the list's energies can be several meV off.", "The opposed moments on Sc are too small to count in the order's name, and over 0.5 μB they would make it ferrimagnetic.", "This is the lowest state found from 27 collinear starts. The list's distances and energies, per Co, are from rougher runs with fewer k-points, on the structure relaxed from parallel spins. With the full k-points, and relaxed only where that promised a gain, the best other state lies 6.9 meV per Co higher. The list leaves out further states, from +32 up."]}}